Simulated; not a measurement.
{"material": "amorphous Al₀.₈Lu₀.₂O₁.₅ on GaN", "family": "amorphous insulators on GaN and silicon carbide", "design": {"channel": "GaN", "host": "Al", "guest": "Lu", "share": 0.2, "nitrogen": 0}, "what": "one cell of amorphous Al₀.₈Lu₀.₂O₁.₅", "formula": "Al37Lu9O69", "method": "Quenched from the melt with the learned potential PET-MAD, which also gave the vibrations, and relaxed with its cell in r²SCAN (our DFT code). The gap with vibrations is from one snapshot, so its difference from the gap at rest is noisy. A gap is at Γ. It passes over one filled level for every 20 anions, and up to as many empty ones that are spread over fewer than ten atoms. Our DFT code is version 0.2.0, and VASP is version 6.6.1, in our patched build r10. PET-MAD gives forces in two ways, as the gradient of its energy and by a quicker direct prediction, which needn't agree with it. This cell was quenched with the gradient, and the glasses in the method's own check against measurements with the direct forces. The optical permittivity is from r²SCAN in VASP.", "check_against_measurements": {"summary": "Barriers for holes were compared with 18 photoemission values from three groups, mostly of simple oxides on GaN. A change of insulator within one group's values was 0.63 eV off, against 1.03 eV for predicting no change, but among the metal oxides alone it was hardly better than predicting no change. Barriers for electrons failed the same check (1.6 eV off, no better than no change), and oxynitrides, the interface's own dipole and the other properties are unchecked.", "properties": {"barrier for holes": {"bar": "missed, with an error in a change of 0.63 eV, where 0.5 was allowed and predicting no change gives 1.03", "least_change_taken_as_resolved": "0.65 eV"}}, "failed": {"barrier for electrons": "an error in a change of 1.63 eV, against a bar of 0.50 and 1.60 for predicting no change"}}, "known_limit": "Against 12 measured cases on GaN and SiC, ten of this method's conduction edges were within about 0.8 eV, as often high as low. MgO's was about 3 eV too low, and that of an oxide of Al and Ti 1.5 eV too high. So a change in the barrier for electrons between insulators was no better than predicting none.", "caveats": ["By our own rule, a cell is partly crystallised if its cations' strongest Bragg peak is over half a perfect crystal's. Glassy ones have 0.15 to 0.4 of it, and some lie between.", "The hybrid's gaps of these glasses can miss those of real films by about 2 eV either way. Silica's is 9.9 eV against a measured 8.9 (Afanas'ev and Stesmans, 2000), and MgO's barriers on GaN are 2.3 eV for holes and 0.1 for electrons, against a measured 1.2 and 2.8 (Supardan and colleagues, 2019)."], "quench_ps": 14.1, "partly_crystallised": false, "density_g_cm3": 4.373, "optical_permittivity_zz": 2.854, "gap_ev": {"r2scan": 4.174, "hse06": 5.272, "dielectric_dependent_pbe0": 6.99, "dielectric_dependent_pbe0_with_vibrations": 6.766}, "cations": {"Al": {"anions_around": 4.378, "median_bond_angstrom": 1.798}, "Lu": {"anions_around": 6.444, "median_bond_angstrom": 2.244}}, "largest_force_left_ev_angstrom": 0.033, "structure_from_learned_potential": {"lattice_angstrom": [[11.186, 0.0, 0.0], [0.0, 11.186, 0.0], [0.0, 0.0, 11.186]], "sites_fractional": [["Lu", 0.4996, 0.2993, 0.1868], ["Al", 0.4003, 0.812, 0.4139], ["Al", 0.1984, 0.9036, 0.2834], ["Al", 0.3297, 0.6046, 0.5711], ["Al", 0.3544, 0.5382, 0.8571], ["O", 0.1029, 0.8775, 0.1596], ["O", 0.1527, 0.5771, 0.5564], ["O", 0.2895, 0.7391, 0.4974], ["Al", 0.1538, 0.7355, 0.0259], ["Lu", 0.4068, 0.6824, 0.1518], ["O", 0.304, 0.1271, 0.8097], ["O", 0.5916, 0.0557, 0.9451], ["Al", 0.4344, 0.8098, 0.9296], ["O", 0.584, 0.1443, 0.442], ["O", 0.4108, 0.6501, 0.9515], ["O", 0.4631, 0.1022, 0.1655], ["O", 0.9911, 0.7216, 0.0623], ["O", 0.8912, 0.8999, 0.2831], ["O", 0.0624, 0.2706, 0.9085], ["Al", 0.7645, 0.2398, 0.825], ["O", 0.6031, 0.6306, 0.1335], ["Al", 0.1362, 0.6452, 0.7187], ["Al", 0.0841, 0.0226, 0.1039], ["Al", 0.3895, 0.0874, 0.301], ["O", 0.7317, 0.7373, 0.5711], ["O", 0.4388, 0.2963, 0.0047], ["Lu", 0.2548, 0.2543, 0.961], ["O", 0.131, 0.6663, 0.8829], ["O", 0.216, 0.31, 0.1559], ["Al", 0.6583, 0.7327, 0.0209], ["O", 0.2401, 0.4461, 0.9189], ["Al", 0.2524, 0.9756, 0.8771], ["Al", 0.7355, 0.4984, 0.8634], ["O", 0.099, 0.2448, 0.3953], ["O", 0.0187, 0.3262, 0.5955], ["O", 0.8394, 0.211, 0.9633], ["O", 0.5948, 0.4539, 0.316], ["Al", 0.0855, 0.9372, 0.6469], ["O", 0.8352, 0.1654, 0.4941], ["Al", 0.4552, 0.2318, 0.5098], ["O", 0.9618, 0.7162, 0.4558], ["Al", 0.8127, 0.0552, 0.6058], ["O", 0.9362, 0.9533, 0.5656], ["Al", 0.8901, 0.6043, 0.0546], ["Al", 0.6918, 0.5637, 0.2451], ["O", 0.1046, 0.9611, 0.8029], ["O", 0.3947, 0.2386, 0.353], ["O", 0.8481, 0.1253, 0.7454], ["O", 0.179, 0.0724, 0.9942], ["Al", 0.9482, 0.4304, 0.2551], ["Al", 0.9312, 0.8517, 0.1265], ["O", 0.2928, 0.6055, 0.7273], ["O", 0.4946, 0.6822, 0.3595], ["O", 0.234, 0.0606, 0.2631], ["O", 0.5121, 0.8478, 0.0741], ["O", 0.0213, 0.1247, 0.2003], ["Al", 0.9589, 0.2583, 0.4674], ["Lu", 0.6956, 0.2942, 0.413], ["O", 0.5559, 0.3532, 0.5515], ["O", 0.8406, 0.3845, 0.7989], ["O", 0.6122, 0.2369, 0.7868], ["O", 0.3784, 0.4929, 0.2246], ["O", 0.6582, 0.5447, 0.7385], ["O", 0.8435, 0.5404, 0.1926], ["O", 0.3456, 0.4896, 0.4613], ["Lu", 0.1838, 0.3878, 0.4951], ["O", 0.457, 0.4304, 0.7955], ["O", 0.3188, 0.8089, 0.2713], ["Al", 0.6284, 0.7501, 0.4437], ["Al", 0.9364, 0.4326, 0.6747], ["Al", 0.2907, 0.1303, 0.6496], ["O", 0.9339, 0.3247, 0.1419], ["O", 0.396, 0.9143, 0.8172], ["O", 0.0969, 0.4749, 0.2906], ["O", 0.8789, 0.3594, 0.3752], ["O", 0.6813, 0.2578, 0.2243], ["O", 0.2152, 0.6165, 0.1134], ["Al", 0.4582, 0.5227, 0.3611], ["Al", 0.9548, 0.8727, 0.4256], ["Al", 0.832, 0.6386, 0.5001], ["Al", 0.7354, 0.8937, 0.247], ["O", 0.7328, 0.6481, 0.3715], ["O", 0.1125, 0.8674, 0.4085], ["O", 0.044, 0.5157, 0.7515], ["Lu", 0.8233, 0.1597, 0.1497], ["O", 0.4404, 0.0919, 0.6023], ["O", 0.6658, 0.9993, 0.6267], ["O", 0.9757, 0.4887, 0.9881], ["O", 0.6585, 0.8905, 0.3788], ["O", 0.6954, 0.0161, 0.1654], ["O", 0.9432, 0.9843, 0.0335], ["O", 0.488, 0.5983, 0.6015], ["Al", 0.5592, 0.0067, 0.0847], ["Al", 0.2199, 0.4744, 0.1903], ["Al", 0.1471, 0.2018, 0.2554], ["Al", 0.1001, 0.5115, 0.8975], ["O", 0.3089, 0.273, 0.5829], ["O", 0.7734, 0.7982, 0.1197], ["O", 0.7726, 0.6249, 0.9527], ["O", 0.595, 0.7787, 0.8794], ["O", 0.6649, 0.3963, 0.955], ["O", 0.8512, 0.5089, 0.5745], ["O", 0.4246, 0.9703, 0.3963], ["Al", 0.5558, 0.9949, 0.4987], ["Al", 0.9436, 0.333, 0.9881], ["O", 0.1014, 0.7805, 0.6441], ["O", 0.2686, 0.8425, 0.9836], ["Al", 0.5389, 0.3314, 0.8927], ["Lu", 0.5341, 0.051, 0.7731], ["Al", 0.1262, 0.7239, 0.4939], ["Al", 0.5442, 0.4636, 0.6624], ["Lu", 0.5965, 0.7282, 0.6965], ["Lu", 0.99, 0.0938, 0.8749], ["O", 0.1786, 0.0443, 0.5921], ["O", 0.5157, 0.8293, 0.538]]}, "structure_after_r2scan": {"lattice_angstrom": [[11.05, -0.003, -0.067], [-0.003, 11.12, -0.084], [-0.067, -0.084, 11.363]], "sites_fractional": [["Lu", 0.4954, 0.3016, 0.1899], ["Al", 0.3998, 0.8124, 0.4146], ["Al", 0.1974, 0.903, 0.2858], ["Al", 0.3296, 0.6062, 0.5733], ["Al", 0.3532, 0.538, 0.8547], ["O", 0.1035, 0.876, 0.1617], ["O", 0.1532, 0.5767, 0.5567], ["O", 0.2907, 0.7397, 0.4982], ["Al", 0.1533, 0.7314, 0.0237], ["Lu", 0.4063, 0.682, 0.151], ["O", 0.3091, 0.1265, 0.8106], ["O", 0.5745, 0.0597, 0.9504], ["Al", 0.4331, 0.8074, 0.9301], ["O", 0.5838, 0.1457, 0.4467], ["O", 0.4102, 0.6478, 0.9528], ["O", 0.4604, 0.104, 0.1714], ["O", 0.9917, 0.7174, 0.0637], ["O", 0.8926, 0.9002, 0.2835], ["O", 0.0633, 0.2655, 0.9102], ["Al", 0.7621, 0.246, 0.8276], ["O", 0.6023, 0.6277, 0.1328], ["Al", 0.1342, 0.6468, 0.7176], ["Al", 0.0888, 0.0191, 0.1016], ["Al", 0.389, 0.0897, 0.3056], ["O", 0.7342, 0.7359, 0.5695], ["O", 0.4422, 0.3065, 0.0069], ["Lu", 0.2572, 0.253, 0.9607], ["O", 0.1282, 0.6654, 0.881], ["O", 0.218, 0.3094, 0.1551], ["Al", 0.6577, 0.7305, 0.0216], ["O", 0.2368, 0.4429, 0.9083], ["Al", 0.2518, 0.9722, 0.8764], ["Al", 0.7426, 0.4996, 0.8578], ["O", 0.1011, 0.2413, 0.3918], ["O", 0.0228, 0.3281, 0.5895], ["O", 0.8391, 0.2115, 0.9643], ["O", 0.5964, 0.4563, 0.3182], ["Al", 0.0843, 0.9393, 0.6468], ["O", 0.8352, 0.1672, 0.4989], ["Al", 0.4561, 0.2343, 0.5142], ["O", 0.9627, 0.7152, 0.4555], ["Al", 0.8121, 0.0574, 0.6082], ["O", 0.9344, 0.9529, 0.5656], ["Al", 0.8892, 0.6003, 0.0565], ["Al", 0.6918, 0.5651, 0.2451], ["O", 0.1038, 0.9609, 0.801], ["O", 0.3918, 0.2417, 0.3591], ["O", 0.8453, 0.1257, 0.7483], ["O", 0.1837, 0.0695, 0.9938], ["Al", 0.9494, 0.4302, 0.2574], ["Al", 0.9327, 0.8494, 0.1283], ["O", 0.2923, 0.6073, 0.7276], ["O", 0.4967, 0.6839, 0.3613], ["O", 0.2333, 0.06, 0.2628], ["O", 0.5106, 0.8463, 0.0752], ["O", 0.0213, 0.1239, 0.193], ["Al", 0.9617, 0.2547, 0.4651], ["Lu", 0.6958, 0.297, 0.4154], ["O", 0.5591, 0.357, 0.5546], ["O", 0.8397, 0.3836, 0.7858], ["O", 0.6078, 0.2319, 0.7876], ["O", 0.3787, 0.493, 0.2278], ["O", 0.6629, 0.5521, 0.7387], ["O", 0.844, 0.5386, 0.1928], ["O", 0.3493, 0.4913, 0.4631], ["Lu", 0.1874, 0.3871, 0.4908], ["O", 0.4613, 0.4335, 0.7954], ["O", 0.3182, 0.8061, 0.2731], ["Al", 0.6313, 0.7538, 0.4439], ["Al", 0.9331, 0.4311, 0.6655], ["Al", 0.2905, 0.1343, 0.6527], ["O", 0.9389, 0.3264, 0.1428], ["O", 0.3926, 0.9073, 0.8157], ["O", 0.0997, 0.4751, 0.2926], ["O", 0.8813, 0.3524, 0.3703], ["O", 0.6795, 0.259, 0.2268], ["O", 0.2155, 0.6121, 0.1106], ["Al", 0.4591, 0.5256, 0.363], ["Al", 0.9534, 0.8725, 0.4258], ["Al", 0.8324, 0.6361, 0.4968], ["Al", 0.735, 0.8942, 0.2471], ["O", 0.7353, 0.6521, 0.3686], ["O", 0.1128, 0.8684, 0.4099], ["O", 0.0359, 0.5204, 0.7462], ["Lu", 0.8221, 0.1624, 0.1495], ["O", 0.4399, 0.0926, 0.6042], ["O", 0.6652, 0.9976, 0.6292], ["O", 0.9722, 0.4856, 0.982], ["O", 0.6605, 0.8936, 0.3787], ["O", 0.6944, 0.0156, 0.1645], ["O", 0.9456, 0.9771, 0.0309], ["O", 0.4885, 0.6033, 0.6065], ["Al", 0.554, 0.0072, 0.0879], ["Al", 0.2198, 0.474, 0.1912], ["Al", 0.1468, 0.2018, 0.2521], ["Al", 0.095, 0.5098, 0.8896], ["O", 0.311, 0.2768, 0.5876], ["O", 0.7728, 0.7968, 0.1216], ["O", 0.7715, 0.6232, 0.955], ["O", 0.5952, 0.7794, 0.8816], ["O", 0.6772, 0.3891, 0.9418], ["O", 0.8445, 0.501, 0.5624], ["O", 0.4219, 0.9719, 0.3986], ["Al", 0.554, 0.9971, 0.5023], ["Al", 0.9488, 0.3292, 0.9931], ["O", 0.102, 0.782, 0.6431], ["O", 0.2672, 0.8405, 0.9833], ["Al", 0.5394, 0.3319, 0.8918], ["Lu", 0.5306, 0.0489, 0.7758], ["Al", 0.1269, 0.7243, 0.4948], ["Al", 0.5471, 0.4686, 0.6643], ["Lu", 0.5996, 0.7355, 0.6964], ["Lu", 0.9847, 0.0886, 0.8778], ["O", 0.1747, 0.0501, 0.5955], ["O", 0.5171, 0.8323, 0.5367]]}, "run_times": ["r²SCAN and HSE06 on the channel's crystal in our DFT code (4 atoms): 11 s on 16 vCPUs (Intel Xeon).", "melt and quench of the insulator on the channel with PET-MAD, 10 runs (302 atoms): 816 to 1,777 s each on 16 vCPUs (AMD EPYC, Intel Xeon).", "r²SCAN relaxation of the stack in our DFT code, 10 runs (392 atoms): 327 to 624 s each on 16 vCPUs (AMD EPYC, Intel Xeon).", "melt, quench and vibrations of the glass with PET-MAD, on its energy's gradient, 6 runs (115 atoms): 3,887 to 4,027 s each on 4 vCPUs (AMD EPYC).", "r²SCAN relaxation of the glass in our DFT code, 6 runs (115 atoms): 118 to 233 s each on 16 vCPUs (AMD EPYC, Intel Xeon).", "levels of the glass in our DFT code, once with HSE06 and twice with dielectric-dependent PBE0, 6 runs (115 atoms): 235 to 729 s each on 16 vCPUs (AMD EPYC, Intel Xeon)."]}